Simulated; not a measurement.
{"formula": "CdH10C8O12", "space_group": "P-1", "property": "Seebeck coefficient against doping and temperature", "of": {"carriers": "electrons"}, "method": {"name": "Boltzmann equation at a constant relaxation time, on HSE06's bands with spin–orbit coupling, as our own script fitted them to its levels and r²SCAN's", "program": "The DFT code and BoltzTraP2 26.3.1", "known_error": "In our only tests with gaps over 1 eV in r²SCAN, on three oxides and TiCoSb, whose gaps reach 2.2 eV, it fell short of all 14 measured coefficients, typically by a third."}, "notes": ["BoltzTraP2 interpolated the bands from 284 k-points that symmetry leaves distinct, and misses further points near the edges by about 3 meV.", "Each mass is that of one parabolic band with as many electrons and the same conductivity or Seebeck coefficient.", "While one sign of carrier conducts, the coefficient depends on how the relaxation time changes with energy, and not on its length. The second set of values has scattering in proportion to the density of states, which in doped crystals missed measurements by more, nearly always falling short, and sometimes had the wrong sign.", "The highest power factor is sought among the dopings of 10¹⁷ to 10²¹ per cm³ that give the coefficient the carriers' own sign, and leave the Fermi level within 0.5 eV of the gap.", "Doping only moves the Fermi level in the static crystal's bands, which is crude at 10²¹ per cm³. Phonon drag and polarons are left out, and whether the crystal can be so doped or so heated isn't calculated.", "The remaining notes are on the crystal's structure and ground state.", "The gap in r²SCAN+rVV10 is typically 20 to 30% too narrow, by our tests."], "caution": "Some of these results are doubtful; see the notes after them.", "values": {"net_doping_per_cm3": [1e+18, 1e+19, 1e+20, 1e+21], "seebeck_coefficient_microvolt_per_K": {"300 K": [-694, -495, -296, -88], "600 K": [-727, -528, -329, -120], "900 K": [-743, -544, -345, -136]}, "seebeck_coefficient_with_scattering_by_density_of_states_microvolt_per_K": {"300 K": [-720, -522, -324, -121], "600 K": [-757, -558, -359, -146], "900 K": [-764, -565, -366, -152]}, "seebeck_coefficient_by_axis_microvolt_per_K": {"best conducting": {"300 K": [-696, -498, -298, -89], "600 K": [-728, -530, -330, -120], "900 K": [-743, -545, -345, -136]}, "second": {"300 K": [-629, -431, -229, -4], "600 K": [-660, -461, -261, -49], "900 K": [-704, -506, -308, -130]}, "third": {"300 K": [-630, -431, -230, -14], "600 K": [-668, -470, -270, -67], "900 K": [-725, -527, -330, -166]}}, "conductivity_over_relaxation_time_1e18_per_ohm_m_s": {"300 K": [0.0092, 0.092, 0.91, 8.6], "600 K": [0.0085, 0.085, 0.85, 8.0], "900 K": [0.0078, 0.078, 0.78, 7.2]}, "conductivity_over_relaxation_time_by_axis_1e18_per_ohm_m_s": {"best conducting": {"300 K": [0.027, 0.27, 2.7, 25], "600 K": [0.025, 0.25, 2.5, 24], "900 K": [0.023, 0.23, 2.3, 21]}, "second": {"300 K": [0.00075, 0.0074, 0.07, 0.32], "600 K": [0.0004, 0.004, 0.038, 0.22], "900 K": [0.00028, 0.0028, 0.027, 0.19]}, "third": {"300 K": [0.00023, 0.0023, 0.021, 0.099], "600 K": [0.00013, 0.0013, 0.012, 0.074], "900 K": [9.5e-05, 0.00095, 0.0092, 0.07]}}, "fermi_level_above_the_conduction_band_bottom_eV": {"300 K": [-0.16, -0.1, -0.04, 0.06], "600 K": [-0.35, -0.23, -0.11, 0.05], "900 K": [-0.55, -0.37, -0.19, 0.03]}, "conductivity_mass_in_electron_masses": {"300 K": [3.1, 3.1, 3.1, 3.3], "600 K": [3.3, 3.3, 3.3, 3.5], "900 K": [3.6, 3.6, 3.6, 3.9]}, "seebeck_mass_in_electron_masses": {"300 K": [4.7, 4.7, 4.6, 3.1], "600 K": [3.1, 3.0, 3.0, 2.2], "900 K": [2.3, 2.3, 2.2, 1.8]}, "highest_power_factor_over_relaxation_time_1e10_W_per_m_K2_s": {"300 K": 11, "600 K": 14, "900 K": 15}, "doping_at_that_power_factor_per_cm3": {"300 K": 4e+20, "600 K": 5e+20, "900 K": 5e+20}, "seebeck_coefficient_at_that_power_factor_microvolt_per_K": {"300 K": -184, "600 K": -189, "900 K": -194}, "gap_of_these_bands_eV": 4.1}, "structure": {"cell": {"a": 5.068, "b": 7.421, "c": 8.93, "alpha": 65.31, "beta": 77.41, "gamma": 75.08}, "sites": [["Cd", "1a", 0, 0, 0], ["H", "1b", 0, 0, 0.5], ["H", "1g", 0, 0.5, 0.5], ["H", "2i", 0.0888, 0.3935, 0.8634], ["H", "2i", 0.1863, 0.3035, 0.0394], ["H", "2i", 0.2453, 0.8157, 0.2889], ["H", "2i", 0.4709, 0.7629, 0.1517], ["C", "2i", 0.3211, 0.3138, 0.2885], ["C", "2i", 0.3662, 0.3311, 0.4389], ["C", "2i", 0.3688, 0.8002, 0.5623], ["C", "2i", 0.4095, 0.8242, 0.709], ["O", "2i", 0.1342, 0.3759, 0.1996], ["O", "2i", 0.1994, 0.2734, 0.9392], ["O", "2i", 0.1818, 0.8765, 0.4659], ["O", "2i", 0.228, 0.4145, 0.5365], ["O", "2i", 0.2723, 0.7822, 0.191], ["O", "2i", 0.2849, 0.9287, 0.7892]], "relaxed_in": "r²SCAN+rVV10", "starting_structure": "a measured one from the Crystallography Open Database"}, "ground_state": {"method": "r²SCAN+rVV10", "program": "dft", "energy_above_hull_meV_per_atom": 201, "magnetic_order": "none"}, "notes_on_the_results": {"notes": ["The bands are r²SCAN's, corrected by a fit to HSE06's own levels at 64 k-points. Near the edges the fit misses a point that is left out of it by about 23 meV, on average.", "The bands have a gap of 4.10 eV, against a gap of 3.05 eV in r²SCAN with spin–orbit coupling.", "Within 0.3 eV of their bottom, the conduction bands have minima at the zone-boundary point k = (0.5, 0, 0.5) (one valley). Here k is in the reciprocal axes of the conventional cell. Near the valence band's top the fit misses one of HSE06's own levels by 49 meV. Valleys with a barrier of under 15 meV between them count as one.", "The values without an axis are for grains of all orientations side by side. In so low a symmetry the axes are the conductivity's principal ones, which are found anew at each doping and temperature. It can conduct under 5% as well along the second and along the third as it does at best, so the coefficient there is of little use.", "The remaining notes are on the crystal's structure and ground state.", "Its volume ends 6% smaller than in the measured structure from which it began. The calculation leaves out thermal and zero-point expansion."]}, "run_times": {"this_property": ["r²SCAN single point, 2 runs (31 atoms): 8 s (36 k-points) and 19 s (150 k-points) on 16 vCPUs.", "r²SCAN single point with band energies, 2 runs (31 atoms, 36 k-points): 11 s (bands at 44 k-points) and 16 s (bands at 101 k-points) on 16 vCPUs (AMD EPYC).", "r²SCAN+SOC single point with band energies, 6 runs (31 atoms, 36 k-points): from 28 s (bands at 76 k-points) to 78 s (bands at 66 k-points) on 16 vCPUs, summing to 4.8 min.", "Gaussian-process model of a hybrid's correction to the bands, 5 runs: 1 to 3 s each on 4 vCPUs (AMD EPYC), summing to 8 s.", "HSE06+SOC single point with band energies, 4 runs (31 atoms, 18 k-points, light settings): from 2.7 min (bands at 12 k-points) to 4.4 min (bands at 18 k-points) on 16 vCPUs (Intel Xeon), summing to 14 min.", "BoltzTraP2, band interpolation and Boltzmann transport (31 atoms, 9 bands, 284 irreducible k-points): 6 s on 4 vCPUs (AMD EPYC).", "BoltzTraP2, band interpolation and search for valleys (31 atoms, 9 bands, 284 irreducible k-points): 3 s on 4 vCPUs (AMD EPYC).", "Together these used 5.3 vCPU-hours."]}}